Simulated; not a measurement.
{"formula": "Pd2Cu5Ag", "space_group": "I4/mmm", "property": "orbital make-up of the electronic states", "method": {"name": "r²SCAN, with Löwdin's projections of the states", "program": "our DFT code", "known_error": "In our tests on 61 crystals, our DFT code and VASP agreed within 0.05 eV on a centre and 1 point on a share nine times in ten, but another choice of orbitals often changes a share by 10 to 60% of itself, and typically moves a centre by 0.1 eV, or by 0.3 for an early metal's d and 0.7 for a metal's p."}, "notes": ["Our DFT code projects the states on free atoms' orbitals, made orthogonal by Löwdin's method, and our own script averages over energy, so counts and shares are approximate.", "A shell's centre is the mean energy of the middle 80% of its filled states, over all its element's atoms, and its marks are the means around their 10% and 90% points. Its count includes its share of the bonds, so a formally empty shell has one too.", "Energies are from the Fermi level, and states are counted down to −12 eV. A shell may have gaps between its marks, so its centre is a mean and needn't be a level. Weight in a distant band can pull a mark far out, and the centre too.", "Densities of states are of both spins, and are converged to about 5%, except beside narrow peaks and in dips. Those at the Fermi level are averaged over about 0.1 eV, so beside a steep edge they take in its tail."], "caution": "Some of these results are doubtful; see the notes after them.", "values": {"filled_shells": {"Pd 4d": {"electrons_per_atom": 9.5, "centre_eV": -2.77, "lower_mark_eV": -4.9, "upper_mark_eV": -1.0}, "Cu 3d": {"electrons_per_atom": 9.8, "centre_eV": -2.38, "lower_mark_eV": -3.9, "upper_mark_eV": -1.2}, "Ag 4d": {"electrons_per_atom": 9.8, "centre_eV": -5.12, "lower_mark_eV": -6.0, "upper_mark_eV": -2.4}}, "states_at_the_fermi_level_per_eV_per_atom": 0.31, "mean_states_per_eV_per_atom_in_ranges_from_the_fermi_level": {"−1.5 to 0 eV": 1.33, "−0.3 to 0 eV": 0.33, "0 to 0.3 eV": 0.31, "0 to 1.5 eV": 0.24}, "shares_at_the_fermi_level_percent": {"Cu 3d": 27, "Pd 4d": 13, "Ag 4d": 3, "the rest": 57}, "states_at_the_fermi_level_per_eV_per_atom_of_its_element": {"Pd 4d": 0.17, "Cu 3d": 0.13, "Ag 4d": 0.066}}, "structure": {"cell": {"a": 5.408, "c": 7.182}, "sites": [["Pd", "4c", 0, 0.5, 0], ["Cu", "2a", 0, 0, 0], ["Cu", "8f", 0.25, 0.25, 0.25], ["Ag", "2b", 0, 0, 0.5]], "relaxed_in": "r²SCAN", "starting_structure": "a calculated one from the Alexandria database"}, "ground_state": {"method": "r²SCAN", "program": "our DFT code", "energy_above_hull_meV_per_atom": 52, "magnetic_order": "none"}, "notes_on_the_results": {"notes": ["Within 1.5 eV of the Fermi level the density of states, per eV and atom and averaged over about 0.1 eV, is highest (3.42) at −1.45 eV. Within 1.5 eV of the Fermi level it is lowest (0.18) at +0.80 eV.", "The rest of the states lies in shells that aren't named, such as most elements' outer s, or in no orbital, as between the atoms. At the Fermi level it is so large that the named shells are a poor description. Most metals' empty p shells aren't projected on, so their neighbours' counts and shares take in part of that weight."]}, "run_times": {"this_property": ["Our DFT code, r²SCAN single point with density of states (8 atoms, 9×9×9 k-mesh, 17×17×17 k-mesh for the density of states): 21 s on 16 vCPUs (AMD EPYC)."]}}